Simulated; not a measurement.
{"formula": "RhIrZnIn", "space_group": "F-43m", "property": "plasma frequency and Fermi velocity", "method": {"name": "r²SCAN", "program": "The DFT code and BoltzTraP2 26.3.1", "known_error": "In our tests on 28 metals, its plasma frequencies missed the measured ones by 13% in the median and were mostly too high, most of all in the magnets Fe and FeSn, at 1.7 and 2.6 times the measured."}, "notes": ["BoltzTraP2 interpolated the bands from 120 irreducible k-points. The sums over the Fermi surface are at 300 K, without spin–orbit coupling. The plasma frequency is Drude's, unscreened. All electrons are taken to have one mean free path λ, which isn't calculated. Correlations that make electrons heavier are left out."], "structure": {"cell": {"a": 6.221}, "sites": [["Rh", "4a", 0, 0, 0], ["Ir", "4b", 0.5, 0.5, 0.5], ["Zn", "4c", 0.25, 0.25, 0.25], ["In", "4d", 0.75, 0.75, 0.75]], "relaxed_in": "r²SCAN", "starting_structure": "a calculated one from the Alexandria database"}, "values": {"plasma_frequency_eV": 6.07, "rms_fermi_velocity_1e5_m_per_s": 8.74, "resistivity_times_mean_free_path_1e-16_ohm_m2": 12.2}, "ground_state": {"method": "r²SCAN", "program": "dft", "energy_above_hull_meV_per_atom": 35, "magnetic_order": "none"}, "notes_on_the_results": {"notes": ["On their own k-mesh, these sums have 0.28 states per eV and atom at the Fermi level."]}, "run_times": {"this_property": ["r²SCAN single point with band energies, 3 runs (4 atoms, 9×9×9 k-mesh): from 8 s (bands at 56 k-points) to 19 s (bands at 320 k-points) on 4 vCPUs (AMD EPYC), summing to 37 s.", "BoltzTraP2, band interpolation and Boltzmann transport, 2 runs (4 atoms, 4 bands): 8 s (120 irreducible k-points) and 11 s (56 irreducible k-points) on 4 vCPUs (Intel Xeon).", "Together these used 3.7 vCPU-minutes."]}}